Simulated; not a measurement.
{"formula": "Cs2LiTaSe4", "space_group": "Fddd", "property": "orbital make-up of the electronic states", "method": {"name": "r²SCAN+rVV10, with Löwdin's projections of the states", "program": "our DFT code", "known_error": "In our tests on 61 crystals, our DFT code and VASP agreed within 0.05 eV on a centre and 1 point on a share nine times in ten, but another choice of orbitals often changes a share by 10 to 60% of itself, and typically moves a centre by 0.1 eV, or by 0.3 for an early metal's d and 0.7 for a metal's p."}, "notes": ["Our DFT code projects the states on free atoms' orbitals, made orthogonal by Löwdin's method, and our own script averages over energy, so counts and shares are approximate.", "A shell's centre is the mean energy of the middle 80% of its filled states, over all its element's atoms, and its marks are the means around their 10% and 90% points. Its count includes its share of the bonds, so a formally empty shell has one too.", "Energies are from the valence-band top, and states are counted down to −17 eV. A shell may have gaps between its marks, so its centre is a mean and needn't be a level. Weight in a distant band can pull a mark far out, and the centre too.", "The shares of the highest filled and the lowest empty state are means over any states that are degenerate with them. Those within 0.3 eV can differ, since a flatter band nearby can outweigh that state.", "The rest of the states lies in shells that aren't named, such as most elements' outer s, or in no orbital, as between the atoms. Most metals' empty p shells aren't projected on, so their neighbours' counts and shares take in part of that weight.", "The empty d shell of Cs isn't projected on, so the other atoms' shares take in part of that weight.", "These states are calculated without spin–orbit coupling, which would split Cs 5p, Se 4p and Ta 5d.", "The remaining notes are on the crystal's structure and ground state.", "The gap in r²SCAN+rVV10 is typically 20 to 30% too narrow, by our tests."], "structure": {"origin_choice": 2, "cell": {"a": 6.119, "b": 14.143, "c": 25.299}, "sites": [["Cs", "16g", 0.125, 0.125, 0.3012], ["Li", "8a", 0.125, 0.125, 0.125], ["Ta", "8b", 0.125, 0.125, 0.625], ["Se", "32h", 0.1072, 0.2772, 0.8218]], "relaxed_in": "r²SCAN+rVV10", "starting_structure": "a calculated one from the Alexandria database"}, "values": {"filled_shells": {"Cs 5p": {"electrons_per_atom": 6.0, "centre_eV": -7.9, "lower_mark_eV": -8.1, "upper_mark_eV": -7.8}, "Ta 5d": {"electrons_per_atom": 3.7, "centre_eV": null, "lower_mark_eV": null, "upper_mark_eV": -1.7}, "Se 4p": {"electrons_per_atom": 4.8, "centre_eV": -1.57, "lower_mark_eV": -2.8, "upper_mark_eV": -0.4}}, "shares_within_0.3_eV_of_the_valence_band_top_percent": {"Se 4p": 97, "Ta 5d": 1, "the rest": 2}, "shares_within_0.3_eV_of_the_conduction_band_bottom_percent": {"Ta 5d": 63, "Se 4p": 23, "the rest": 14}, "shares_of_the_highest_filled_state_percent": {"Se 4p": 97, "Ta 5d": 1, "the rest": 2}, "shares_of_the_lowest_empty_state_percent": {"Ta 5d": 65, "Se 4p": 20, "the rest": 15}}, "ground_state": {"method": "r²SCAN+rVV10", "program": "our DFT code", "energy_above_hull_meV_per_atom": 3, "magnetic_order": "none"}, "notes_on_the_results": {"notes": ["Part of Ta 5d lies far down, among the s bands, which pull its lower mark down to −7.2 eV, and can pull its centre too, which comes out at −2.22 eV, so neither is given as a value.", "The highest energy at which Cs 5p holds most of the states is −7.75 eV, and the next band begins 4.50 eV above that."]}, "run_times": {"this_property": ["Our DFT code, r²SCAN+rVV10 single point with density of states (16 atoms, 5×5×5 k-mesh, 10×10×10 k-mesh for the density of states): 1.8 min on 16 vCPUs (Intel Xeon)."]}}